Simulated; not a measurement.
{"formula": "CaAuIn4", "space_group": "Cmcm", "property": "electric field gradients and quadrupole couplings", "method": {"name": "r²SCAN", "program": "dft", "known_error": "These runs use's own PAW data, which differ from the ground state's."}, "notes": ["The gradients are for atoms at rest. Vzz is the tensor's principal value of largest size. A coupling is the size of eQVzz/h, for the isotope's tabulated quadrupole moment Q (Stone, IAEA, INDC(NDS)-0833, 2021). A site's number counts its element's sites in the structure's order.", "Spin–orbit coupling is left out, which can move the gradients at and beside Au and In. In our tests it moved some heavy elements' by next to nothing, and Bi's in Bi₂Se₃ by over half."], "caution": "Some of these results are doubtful; see the notes after them.", "structure": {"cell": {"a": 4.548, "b": 16.798, "c": 7.71}, "sites": [["Ca", "4c", 0, 0.3705, 0.25], ["Au", "4c", 0, 0.7269, 0.25], ["In", "4a", 0, 0, 0], ["In", "4c", 0, 0.5599, 0.25], ["In", "8f", 0, 0.1784, 0.0491]], "relaxed_in": "r²SCAN", "starting_structure": "a calculated one from the Alexandria database"}, "values": {"sites": {"Ca": {"Vzz_1e21_V_per_m2": 1.91, "asymmetry": 0.34, "isotope": "43Ca", "quadrupole_coupling_size_MHz": 1.88, "highest_NQR_line_MHz": 0.398}, "Au": {"Vzz_1e21_V_per_m2": 3.52, "asymmetry": 0.22, "Vzz_axis": "along c", "isotope": "197Au", "quadrupole_coupling_size_MHz": 46.5, "highest_NQR_line_MHz": 23.4}, "In1": {"Vzz_1e21_V_per_m2": -8.47, "asymmetry": 0.84, "isotope": "115In", "quadrupole_coupling_size_MHz": 158, "highest_NQR_line_MHz": 24.8}, "In2": {"Vzz_1e21_V_per_m2": -9.68, "asymmetry": 0.41, "isotope": "115In", "quadrupole_coupling_size_MHz": 181, "highest_NQR_line_MHz": 29.7}, "In3": {"Vzz_1e21_V_per_m2": -5.52, "asymmetry": 0.39, "isotope": "115In", "quadrupole_coupling_size_MHz": 103, "highest_NQR_line_MHz": 17.0}}}, "ground_state": {"method": "r²SCAN", "program": "dft", "energy_above_hull_meV_per_atom": 20, "magnetic_order": "none"}, "notes_on_the_results": {"notes": ["At Au, a coarser mesh of k-points changes the gradient by 12%.", "By Löwdin's projections in the DFT code, Au's d orbitals hold 9.60 electrons, and dxy + dx²−y² − (dxz + dyz)/2 − dz² is −0.01, with z along the axis of Vzz. These counts move charge from anions to cations, so they compare only between sites with like neighbours, and to about 0.03 electron. A positive imbalance makes Vzz more positive, but uneven p orbitals, which aren't counted, often outweigh it.", "The gradient at Au is less sure than the known error says. Those of linear gold(I) were 11 to 38% too small, and those of square-planar gold(III) up to 1.9 mm/s off, most of all where the measured one is near zero.", "At Ca, In1, In2 and In3, a coarser mesh of k-points may change the gradient by up to a quarter, or by 0.04 × 10²¹ V/m² where it is small.", "Where the asymmetry is near 1, Vzz's sign and axis say little.", "The remaining notes are on the crystal's structure and ground state.", "The crystal's relaxation began in space group P2_1/m with 12 atoms in the primitive cell, and ended within 0.03 Å of the higher symmetry of space group Cmcm."]}, "run_times": {"this_property": ["r²SCAN single point with electric field gradients (12 atoms, 660 k-points): 1.7 min on 4 vCPUs (Intel Xeon).", "r²SCAN single point with electric field gradients on a coarser k-mesh as a check (12 atoms, 330 k-points): 33 s on 4 vCPUs (Intel Xeon).", "r²SCAN single point (12 atoms, 330 k-points): 25 s on 16 vCPUs (AMD EPYC).", "Together these used 16 vCPU-minutes."]}}